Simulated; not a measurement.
{"formula": "LaNiGa2", "space_group": "R-3m", "property": "electric field gradients and quadrupole couplings", "method": {"name": "r²SCAN", "program": "dft", "known_error": "In our tests on 74 crystals, 83 quadrupole couplings of various elements lay typically 10% from the measured ones, and within 25% four times in five, though small ones can be far off."}, "notes": ["The gradients are for atoms at rest. Vzz is the tensor's principal value of largest size. A coupling is the size of eQVzz/h, for the isotope's tabulated quadrupole moment Q (Stone, IAEA, INDC(NDS)-0833, 2021)."], "caution": "Some of these results are doubtful; see the notes after them.", "values": {"sites": {"La": {"Vzz_1e21_V_per_m2": -0.88, "asymmetry": 0.0, "isotope": "139La", "quadrupole_coupling_size_MHz": 4.39, "highest_NQR_line_MHz": 0.94}, "Ni": {"Vzz_1e21_V_per_m2": null}, "Ga": {"Vzz_1e21_V_per_m2": 2.66, "asymmetry": 0.0, "Vzz_axis": "along c", "isotope": "69Ga", "quadrupole_coupling_size_MHz": 11.0, "highest_NQR_line_MHz": 5.49}}}, "structure": {"cell": {"a": 4.105, "c": 16.453}, "sites": [["La", "3a", 0, 0, 0], ["Ni", "3b", 0, 0, 0.5], ["Ga", "6c", 0, 0, 0.2061]], "relaxed_in": "r²SCAN", "starting_structure": "a calculated one from the Alexandria database"}, "ground_state": {"method": "r²SCAN", "program": "dft", "energy_above_hull_meV_per_atom": 61, "magnetic_order": "none"}, "notes_on_the_results": {"notes": ["In 10²¹ V/m², Vzz comes out as −0.11 (asymmetry 0.00) at Ni. That isn't given as a value, since it changes much with the k-points.", "By Löwdin's projections, Ga's p orbital along the axis of Vzz holds 0.79 electrons, and the two across it 0.79 each on average. These counts move charge from anions to cations, so they compare only between sites with like neighbours, and to about 0.03 electron. In our tests an imbalance of under 0.2 electron followed the gradient poorly.", "At La, a coarser mesh of k-points may change the gradient by up to a quarter, or by 0.04 × 10²¹ V/m² where it is small.", "The remaining notes are on the crystal's structure and ground state.", "The crystal lies 61 meV per atom above another structure of this formula, one from the Materials Project in space group Cmmm."]}, "run_times": {"this_property": ["r²SCAN single point with electric field gradients (4 atoms, 12,544 k-points): 32 s on 16 vCPUs (Intel Xeon).", "r²SCAN single point with electric field gradients (4 atoms, 5,292 k-points): 33 s on 4 vCPUs (Intel Xeon).", "r²SCAN single point (4 atoms, 2,560 k-points): 31 s on 4 vCPUs (Intel Xeon).", "Together these used 13 vCPU-minutes."]}}